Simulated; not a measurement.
{"formula": "Sr2RhIrO6", "space_group": "C2/m", "property": "surface energy and work function", "of": {"face": "(0 0 1)", "terminations": ["half a plane of SrO, with O at 1.53 Å and Rh at 1.87 Å beneath it as cut", "half a plane of SrO, with O at 1.53 Å and Ir at 1.88 Å beneath it as cut"]}, "method": {"name": "r²SCAN on a slab", "program": "dft", "known_error": "In our r²SCAN tests on four faces of Fe and Ni, work functions were 0.25 to 1.0 eV too low, and Fe's mean surface energy matched measurement; other magnets' are untested."}, "notes": ["The slab was started in the crystal's magnetic order, and no other was tried at the face.", "The surface stress is rough: in our test on one face of a metal, it went from 0.8 to 1.9 N/m with the mesh and the thickness.", "The moments are sizes, for each element's outermost atoms, however deep those lie. Each is within a sphere whose radius is about 0.4 of its atom's shortest bond, so a change in that bond at the face changes the value by that alone.", "The cut leaves half of one plane on each side, and a face that ends in a whole plane can have very different values.", "The cut breaks 24.5 Sr–O (2.48 to 2.62 Å), 3.1 Ir–O (1.95 Å) and 3.1 Rh–O (2.02 Å) bonds per nm², for the two new faces together.", "The slab's two sides differ, so its energy and stress are their means, and any pair of numbers is in the order of the terminations.", "The slab is bare and stoichiometric. A learned potential (PET-OMat) chose its cut and starting positions, from which r²SCAN relaxed it, with its middle held. A reconstruction may have been missed, and no other thickness was tried.", "The values leave out spin–orbit coupling.", "The remaining notes are on the crystal's structure and ground state.", "Without a U, r²SCAN can turn an insulating oxide or halide with moments into a metal.", "The magnetic orders were compared without spin–orbit coupling, which is strong on Rh and Ir, and can change which is lowest.", "r²SCAN can give a metal moments that are too large, or that the real one lacks, and can choose the wrong order."], "caution": "The crystal's structure or ground state is in some doubt; see the notes after the results.", "values": {"mean_surface_energy_J_per_m2": 1.53, "work_function_eV": [2.99, 2.53], "mean_tensile_surface_stress_averaged_over_directions_N_per_m": 1.0, "outer_atoms_move_out_from_slab_middle_A": [{"O": -0.03, "Sr": -0.16}, {"O": 0.01, "Sr": -0.24}], "moment_within_spheres_of_topmost_atoms_μB": [{"Rh": {"least": 0.22, "greatest": 0.59}, "Ir": 0.52}, {"Rh": 0.29, "Ir": 0.51}], "their_moment_within_spheres_in_the_crystal_μB": [{"Rh": 0.35, "Ir": 0.57}, {"Rh": 0.35, "Ir": 0.57}]}, "structure": {"cell": {"a": 10.175, "b": 3.204, "c": 7.494, "beta": 90.21}, "sites": [["Sr", "4i", 0.2488, 0, 0.2451], ["Rh", "2a", 0, 0, 0], ["Ir", "2c", 0, 0, 0.5], ["O", "4i", 0.0649, 0, 0.7458], ["O", "4i", 0.3788, 0, 0.9543], ["O", "4i", 0.3807, 0, 0.546]], "relaxed_in": "r²SCAN", "starting_structure": "a guess, made by putting other elements into another crystal's structure, and relaxing or resizing it with learned potentials", "slab": {"atoms": 40, "thickness_A": 15.0, "surface_cell": {"a": 5.33, "b": 6.41, "gamma": 72.5}}}, "ground_state": {"method": "r²SCAN", "program": "dft", "energy_above_hull_meV_per_atom": 0, "magnetic_order": "ferromagnetic", "kind_of_order_is_decided_in_this_method": false}, "notes_on_the_results": {"notes": ["Another cut of this face gives 1.56 J/m², as the mean of its two sides.", "The remaining notes are on the crystal's structure and ground state.", "The magnetic order is undecided, since the lowest states are too close to rank with confidence.", "Spin–orbit coupling takes the ground state's density of states at the Fermi level from 0.21 to 0.29 per eV per atom."]}, "run_times": {"this_property": ["The learned potential PET-OMat, first guess at the structure, which DFT may not use (10 atoms): 8 s on 4 vCPUs (AMD EPYC).", "The learned potential PET-OMat, screening and relaxations of candidate slabs, 3 runs (at most 96 atoms): from 42 s (1 face) to 4.3 min (14 faces) on 16 vCPUs (AMD EPYC), summing to 6.1 min.", "r²SCAN relaxation in a fixed cell, 5 runs (spin-polarised, cell with vacuum): from 56 s (20 atoms, 84 k-points, 5 steps) to 2.8 min (70 atoms, 20 k-points, 6 steps) on 16 vCPUs (AMD EPYC), summing to 10 min.", "r²SCAN single point, 8 runs (spin-polarised): from 58 s (10 atoms, 2,601 k-points) to 3.8 min (70 atoms, 48 k-points, cell with vacuum) on 16 vCPUs (AMD EPYC), summing to 17 min.", "Together these used 8.9 vCPU-hours.", "These runs were for 4 cuts of its faces together."]}}